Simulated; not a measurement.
{"formula": "CaBi2F12", "space_group": "P-1", "property": "Seebeck coefficient against doping and temperature", "of": {"carriers": "electrons"}, "method": {"name": "Boltzmann equation at a constant relaxation time, on HSE06's bands with spin–orbit coupling", "program": "The DFT code and BoltzTraP2 26.3.1", "known_error": "In our only tests with gaps over 1 eV in r²SCAN, on three oxides and TiCoSb, whose gaps reach 2.2 eV, it fell short of all 14 measured coefficients, typically by a third. Our tests had bands that were fitted to HSE06's levels at fewer k-points. Our checks add no k-points between the lines that a note describes, so a value can occasionally be off by several times what they show, above all where many bands cross near an edge, as in a supercell."}, "notes": ["Each mass is that of one parabolic band with as many electrons and the same conductivity or Seebeck coefficient.", "The values without an axis are for grains of all orientations side by side. In so low a symmetry the axes are the conductivity's principal ones, which are found anew at each doping and temperature.", "While one sign of carrier conducts, the coefficient depends on how the relaxation time changes with energy, and not on its length. The second set of values has scattering in proportion to the density of states, which in doped crystals missed measurements by more, nearly always falling short, and sometimes had the wrong sign.", "The highest power factor is sought among the dopings of 10¹⁷ to 10²¹ per cm³ that give the coefficient the carriers' own sign, and leave the Fermi level within 0.5 eV of the gap.", "Doping only moves the Fermi level in the static crystal's bands, which is crude at 10²¹ per cm³. Phonon drag and polarons are left out, and whether the crystal can be so doped or so heated isn't calculated.", "The remaining notes are on the crystal's structure and ground state.", "The gap of a halide in r²SCAN+rVV10 is typically 25 to 35% too narrow, by our tests."], "values": {"net_doping_per_cm3": [1e+18, 1e+19, 1e+20, 1e+21], "seebeck_coefficient_microvolt_per_K": {"300 K": [-508, -312, -135, -30], "600 K": [-599, -402, -211, -58], "900 K": [-650, -452, -257, -84]}, "seebeck_coefficient_with_scattering_by_density_of_states_microvolt_per_K": {"300 K": [-458, -263, -93, 5], "600 K": [-543, -345, -156, -5], "900 K": [-592, -394, -199, -25]}, "seebeck_coefficient_by_axis_microvolt_per_K": {"best conducting": {"300 K": [-508, -312, -135, -38], "600 K": [-602, -404, -215, -71], "900 K": [-657, -460, -266, -98]}, "second": {"300 K": [-509, -313, -136, -35], "600 K": [-598, -400, -210, -67], "900 K": [-653, -455, -262, -92]}, "third": {"300 K": [-508, -312, -136, -15], "600 K": [-598, -400, -208, -29], "900 K": [-638, -440, -243, -55]}}, "conductivity_over_relaxation_time_1e18_per_ohm_m_s": {"300 K": [0.023, 0.23, 2.2, 15], "600 K": [0.021, 0.2, 2.0, 13], "900 K": [0.017, 0.17, 1.6, 11]}, "conductivity_over_relaxation_time_by_axis_1e18_per_ohm_m_s": {"best conducting": {"300 K": [0.024, 0.24, 2.3, 16], "600 K": [0.021, 0.21, 2.0, 15], "900 K": [0.018, 0.18, 1.7, 13]}, "second": {"300 K": [0.024, 0.24, 2.2, 15], "600 K": [0.021, 0.21, 2.0, 14], "900 K": [0.017, 0.17, 1.7, 12]}, "third": {"300 K": [0.023, 0.22, 2.1, 13], "600 K": [0.02, 0.2, 1.9, 11], "900 K": [0.016, 0.16, 1.5, 8.9]}}, "fermi_level_above_the_conduction_band_bottom_eV": {"300 K": [-0.09, -0.03, 0.06, 0.26], "600 K": [-0.23, -0.11, 0.02, 0.24], "900 K": [-0.41, -0.23, -0.04, 0.21]}, "conductivity_mass_in_electron_masses": {"300 K": [1.2, 1.2, 1.3, 1.9], "600 K": [1.4, 1.4, 1.4, 2.1], "900 K": [1.7, 1.7, 1.7, 2.5]}, "seebeck_mass_in_electron_masses": {"300 K": [1.1, 1.1, 1.1, 1.0], "600 K": [1.1, 1.1, 1.1, 0.98], "900 K": [1.1, 1.1, 1.1, 0.98]}, "highest_power_factor_over_relaxation_time_1e10_W_per_m_K2_s": {"300 K": 4.1, "600 K": 9.5, "900 K": 13}, "doping_at_that_power_factor_per_cm3": {"300 K": 1e+20, "600 K": 2e+20, "900 K": 3e+20}, "seebeck_coefficient_at_that_power_factor_microvolt_per_K": {"300 K": -138, "600 K": -159, "900 K": -175}, "gap_of_these_bands_eV": 5.03}, "structure": {"cell": {"a": 5.082, "b": 5.732, "c": 8.792, "alpha": 104.57, "beta": 91.19, "gamma": 115.88}, "sites": [["Ca", "1a", 0, 0, 0], ["Bi", "2i", 0.2259, 0.4734, 0.7163], ["F", "2i", 0.1864, 0.7316, 0.6163], ["F", "2i", 0.1999, 0.7559, 0.2877], ["F", "2i", 0.2156, 0.7254, 0.9275], ["F", "2i", 0.2892, 0.2653, 0.8595], ["F", "2i", 0.2976, 0.2461, 0.531], ["F", "2i", 0.3304, 0.2846, 0.2187]], "relaxed_in": "r²SCAN+rVV10", "starting_structure": "a guess, made by putting other elements into another crystal's structure, and relaxing or resizing it with learned potentials"}, "ground_state": {"method": "r²SCAN+rVV10", "program": "dft", "energy_above_hull_meV_per_atom": 0, "magnetic_order": "none"}, "notes_on_the_results": {"notes": ["HSE06's levels were calculated at every k-point. A rough fit to them, from r²SCAN's bands, served only to choose the first of those k-points.", "The bands have a gap of 5.03 eV, against a gap of 3.58 eV in r²SCAN with spin–orbit coupling.", "Within 0.3 eV of their bottom, the conduction bands have minima at Γ (one valley).", "The sums count the calculated bands' states within 1.2 eV of the band edges, with BoltzTraP2's limit on the Fermi function's argument (fd._FD_XMAX) set to 60. For the second set, our script finds the mean squared velocity at each energy in bins of 0.005 meV, on up to eight randomly shifted k-meshes.", "BoltzTraP2 interpolated the bands from 1,204 k-points that symmetry leaves distinct, and misses further points near the edges by about 1 meV. The crystal's lattice planes lie up to 8.4 Å apart, so each k-point near a band edge was put on a line of 16 across the zone, at right angles to those planes. As a check, the sums were repeated with lines of half as many, and with a Fourier series that is smoother from one line to the next, each time with other random shifts. That changes the given tables of Seebeck coefficients and conductivities by 1% or less, with a coefficient's size taken as at least 86 μV/K and at most 500."]}, "run_times": {"this_property": ["r²SCAN single point (15 atoms, 48 k-points): 9 s on 4 vCPUs (AMD EPYC).", "r²SCAN single point (15 atoms, 192 k-points): 11 s on 16 vCPUs (AMD EPYC).", "r²SCAN single point with band energies (15 atoms, 48 k-points, bands at 144 k-points): 13 s on 16 vCPUs (AMD EPYC).", "r²SCAN single point with band energies (15 atoms, 48 k-points, bands at 22 k-points): 13 s on 4 vCPUs (AMD EPYC).", "r²SCAN+SOC single point with band energies, 3 runs (15 atoms, 48 k-points): from 14 s (bands at 10 k-points) to 34 s (bands at 85 k-points) on 16 vCPUs (AMD EPYC), summing to 82 s.", "Gaussian-process model of a hybrid's correction to the bands, 4 runs: 1 to 3 s each on 4 vCPUs, summing to 9 s.", "HSE06+SOC single point with band energies, 3 runs (15 atoms, 18 k-points, light settings): from 75 s (bands at 12 k-points) to 99 s (bands at 18 k-points) on 16 vCPUs (AMD EPYC), summing to 4.4 min.", "HSE06+SOC single point with band energies, 10 runs (15 atoms, 18 k-points, light settings): from 8.0 min (bands at 92 k-points) to 38 min (bands at 131 k-points) on 16 vCPUs (Intel Xeon), summing to 3.5 h.", "BoltzTraP2, band interpolation and Boltzmann transport, 3 runs (15 atoms, 24 bands): from 34 s (604 irreducible k-points) to 49 s (1,204 irreducible k-points) on 4 vCPUs (Intel Xeon), summing to 2.1 min.", "BoltzTraP2, band interpolation and search for valleys (15 atoms, 24 bands, 153 irreducible k-points): 2 s on 4 vCPUs (Intel Xeon).", "Together these used 58 vCPU-hours."]}}